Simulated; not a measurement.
{"formula": "K2CdNp3O12", "space_group": "C2/m", "property": "magnetic ground state among collinear orders", "method": {"name": "r²SCAN", "program": "dft", "known_error": "On compounds of Ce, Yb and the actinides in our tests, it told rightly whether a magnet has a net moment or is an antiferromagnet in 29 of 41, and gave moments to 30 of 43 that have no magnetic order."}, "notes": ["The moments are spins alone, and a site's is that within a sphere whose radius is about 0.4 of its atom's shortest bond.", "A label such as Np1 counts that element's sites, in the structure's order.", "The values with spin–orbit coupling rest on a further run, with no atom moved and the spins started along c. All the others leave it out. A small change in an actinide's spin doesn't show that the coupling matters little.", "A partly filled 5f shell has several states in r²SCAN, and a calculation can end in one that is up to 0.1 eV per atom above the lowest, with another gap and another ranking of the magnetic orders. An order of the 5f electrons can distort a crystal far more here than it really does: in our tests it strained a cubic one by 3.5%.", "The moments on neptunium are the spins alone, without the orbital moment, which opposes the spin and is usually as large or larger. The real moments on neptunium, and their order, may be quite different, or they may vanish.", "r²SCAN puts the filled 5f levels of neptunium too high and the empty ones too low, so the real gap may be much wider than r²SCAN's, as it was by 1.5 to 2 eV in our tests of three dioxides.", "The ground state's band edges weren't searched for again with spin–orbit coupling, so its gap with that may be too wide. The ground state's two gaps alone don't show whether spin–orbit coupling has inverted the bands.", "With spin–orbit coupling a gap in r²SCAN is usually too narrow, unless the bands are inverted, so it needn't be nearer the real one than the gap without."], "caution": "Some of these results are doubtful; see the notes after them.", "structure": {"cell": {"a": 13.118, "b": 7.98, "c": 7.558, "beta": 121.93}, "sites": [["K", "4i", 0.3209, 0, 0.4703], ["Cd", "2a", 0, 0, 0], ["Np", "2c", 0, 0, 0.5], ["Np", "4e", 0.25, 0.25, 0], ["O", "4i", 0.0741, 0, 0.345], ["O", "4i", 0.3097, 0, 0.0695], ["O", "8j", 0.1215, 0.1966, 0.6948], ["O", "8j", 0.1439, 0.1984, 0.086]], "relaxed_in": "r²SCAN", "starting_structure": "a calculated one from the Alexandria database"}, "values": {"magnetic_order": "antiferromagnetic", "kind_of_order_is_decided_in_this_method": false, "net_moment_μB_per_formula_unit": 0.0, "site_moments_μB": {"Np1": [0.9, -0.9], "O1": [0.04, -0.04]}, "with_spin_orbit": {"sizes_of_spin_moments_μB": {"Np": {"from": 0.0, "to": 0.83}}}, "without_it_on_the_same_k_points": {"sizes_of_spin_moments_μB": {"Np": {"from": 0.0, "to": 0.9}}}}, "ground_state": {"method": "r²SCAN", "program": "dft", "energy_above_hull_meV_per_atom": 86}, "notes_on_the_results": {"notes": ["By their coarse meshes of k-points, the list's energies can be several meV off.", "The crystal's relaxation began in space group R-3m with 18 atoms in the primitive cell, and didn't keep that symmetry.", "The magnetic order is undecided, since a last start reached a state below the one that is given, and no other orders were tried there. Spins are parallel out to 7.56 Å, and opposed in all of the Np1–Np1 pairs at 7.68 Å and in 2/3 at 7.98 Å. The spins form alternating (100) layers, 5.6 Å apart.", "This is the lowest state, but for one that is told of below, found from 13 collinear starts. The list's distances and energies, per magnetic atom, are from rougher runs with fewer k-points, on one structure from earlier in the search, far from the final one. With the two compared states relaxed and with the full k-points, this state lies 18.6 meV per magnetic atom below parallel spins. The order that is lowest in the list ends 271 meV per magnetic atom above this one. The list leaves out further states, from −0.2 up. The atoms that count as magnetic here are 1/3 of the Np.", "Relaxed from the opposed order's symmetrised structure and larger moments, the crystal reaches a state with parallel spins that lies 0.2 meV per magnetic atom below the state that is given, with a gap of about 0.7 eV. So it would distort, and the values are the undistorted crystal's.", "The spins lie far apart for so large a coupling. So the final difference probably comes from a distortion or a state that only one of the orders reached."]}}